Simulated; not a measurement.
{"formula": "RbB3O5", "space_group": "P2_12_12_1", "property": "spin–orbit splittings at the band edges", "method": {"name": "r²SCAN with spin–orbit coupling", "program": "dft", "known_error": "In our tests on 11 semiconductors with no atom heavier than tellurium, r²SCAN's split-off energies were typically 5% under the measured ones (in Carrier and Wei, arXiv:cond-mat/0403409), while its gaps are usually too narrow, and its spin splittings have had only one test against measurement (Sakano et al., arXiv:1205.3005)."}, "notes": ["The bands, and so the gap, were made self-consistent with spin–orbit coupling, with no atom moved.", "Coordinates of k are in the reciprocal axes of the conventional cell.", "The remaining notes are on the crystal's structure and ground state.", "The gap in r²SCAN is typically 20 to 30% too narrow, by our tests."], "structure": {"cell": {"a": 6.226, "b": 8.461, "c": 8.735}, "sites": [["Rb", "4a", 0.134, 0.1566, 0.3964], ["B", "4a", 0.128, 0.21, 0.7974], ["B", "4a", 0.1315, 0.4996, 0.7563], ["B", "4a", 0.2149, 0.3805, 0.0087], ["O", "4a", 0.0909, 0.061, 0.7435], ["O", "4a", 0.1292, 0.3357, 0.6997], ["O", "4a", 0.1736, 0.2298, 0.9515], ["O", "4a", 0.2175, 0.5072, 0.9131], ["O", "4a", 0.2359, 0.3946, 0.1628]], "relaxed_in": "r²SCAN", "starting_structure": "a measured one from the Crystallography Open Database"}, "values": {"r²SCAN_gap_without_the_coupling_eV": 6.09, "r²SCAN_gap_with_the_coupling_eV": 6.09, "valence_top_at": "near k = (0, 0.29, 0)", "conduction_bottom_at": "Γ", "valence_spin_splitting_meV": 2, "conduction_spin_splitting_meV": 0, "conduction_spin_splitting_coefficient_α_eV_Å": "under 0.05"}, "ground_state": {"method": "r²SCAN", "program": "dft", "energy_above_hull_meV_per_atom": 1, "magnetic_order": "none"}, "notes_on_the_results": {"notes": ["Without the coupling, neither edge is a threefold level that lies clear of the other bands, so no split-off energy is given.", "Spins at the valence edge: the band's two branches lie 2.1 meV apart. The edge lies 0.155 Å⁻¹ from the zone-boundary point k = (0, 0.5, 0), where time reversal makes them meet, and 28 meV higher than the band there. That is more than the splitting, so the edge has been moved by something else, and no linear coefficient describes it.", "Spins at the conduction edge: the band's two branches lie within 1 meV of each other. Near Γ they have no splitting that is linear in k, or one with a coefficient under 0.05 eV Å."]}, "run_times": {"this_property": ["r²SCAN+SOC single point with band energies (36 atoms, 24 k-points, with a search for the band edges over many further k-points): 2.2 min on 16 vCPUs (AMD EPYC)."]}}